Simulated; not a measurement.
{"formula": "LiCaMoO4Cl", "space_group": "P2_1/m", "property": "refractive index and optical absorption", "method": {"name": "r²SCAN by independent particles, moved to HSE06's gap, without excitons, local fields, phonons or spin–orbit coupling", "program": "dft", "known_error": "In our tests on 54 crystals with direct gaps over 1.2 eV, it missed the refractive index measured below the gap by 3% on average, while Abbe numbers were about a quarter too high, and absorption near the edge was often only half the measured."}, "notes": ["The onsets share the error of HSE06's gap. In our tests on 35 oxides of early transition metals to which it gave over 4 eV, HSE06's gap was always wider than the measured one, mostly an edge of absorption, by 1.0 eV on average.", "Coordinates of k are in the reciprocal axes of the conventional cell.", "The remaining notes are on the crystal's structure and ground state.", "In a wide-gap oxide of Ti, V, Nb, Ta, Mo or W, the gap in r²SCAN is typically 0 to 15% below the measured edge of absorption, by our tests."], "structure": {"cell": {"a": 5.3, "b": 7.322, "c": 7.464, "beta": 91.82}, "sites": [["Li", "2a", 0, 0, 0], ["Ca", "2e", 0.3267, 0.25, 0.2679], ["Mo", "2e", 0.5201, 0.25, 0.7854], ["O", "2e", 0.2736, 0.25, 0.9413], ["O", "2e", 0.3832, 0.25, 0.5691], ["O", "4f", 0.2877, 0.5529, 0.1866], ["Cl", "2e", 0.8228, 0.25, 0.2134]], "relaxed_in": "r²SCAN", "starting_structure": "a calculated one from the Open Quantum Materials Database"}, "values": {"refractive_index_at_long_wavelengths": 1.76, "electronic_permittivity": 3.09, "refractive_index_at_589_nm": 1.79, "refractive_index_at_589_nm_by_polarisation": {"along b": 1.78, "at 26° from c": 1.79, "at 28° from a": 1.8}, "birefringence_at_long_wavelengths": 0.017, "birefringence_at_589_nm": 0.018, "abbe_number": 34, "onset_of_direct_absorption_at_1_per_μm_eV": 5.78, "onset_above_band_gap_eV": 0.16, "onset_of_direct_absorption_at_10_per_μm_eV": 5.98, "direct_absorption_at_589_nm_per_μm": 0, "efficiency_of_an_ideal_solar_cell_0.5_μm_thick_by_direct_absorption_percent": 0.0}, "ground_state": {"method": "r²SCAN", "program": "dft", "energy_above_hull_meV_per_atom": 57, "magnetic_order": "none"}, "notes_on_the_results": {"notes": ["Every transition is moved up by 1.08 eV, which makes the least direct gap 5.65 eV, as in HSE06. The band gap in HSE06 is 5.63 eV, and without phonons nothing is absorbed between the two.", "The transition across r²SCAN's least direct gap, at the zone-boundary point k = (0.5, 0, 0), is forbidden or nearly so: its Kane energy 2|p|²/m is under 0.01 eV. The first transition at that point whose mean Kane energy is 1 eV or more lies 0.57 eV higher.", "Some polarisation reaches 1 per μm at 5.73 eV, and at 5.85 eV all of them do, a spread of 0.12 eV. The first polarisation lies at 30° from a and the last at 30° from c, 88° apart.", "Up to 13 eV, the mean ε₂, smoothed by 0.1 eV, has peaks of 5.2 at 6.2 eV, 4.2 at 8.2 eV, 4.8 at 9.5 eV and 3.7 at 11.3 eV."]}, "run_times": {"this_property": ["HSE06 single point with band energies (16 atoms, 16 k-points, bands at 2 k-points): 13 s on 16 vCPUs (Intel Xeon).", "r²SCAN single point with independent-particle optics (16 atoms, 54 k-points, 136 bands, k·p interpolation between the k-points): 82 s on 4 vCPUs (Intel Xeon).", "r²SCAN single point with independent-particle optics (16 atoms, 54 k-points, 1 k-point for the optics, 55 empty bands): 31 s on 4 vCPUs (Intel Xeon).", "Together these used 11 vCPU-minutes."]}}